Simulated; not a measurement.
{"formula": "CaSc2GaO", "space_group": "P4/mmm", "property": "electric field gradients and quadrupole couplings", "method": {"name": "r²SCAN", "program": "dft", "known_error": "In our tests on 74 crystals, 83 quadrupole couplings of various elements lay typically 10% from the measured ones, and within 25% four times in five, though small ones can be far off."}, "notes": ["The gradients are for atoms at rest. Vzz is the tensor's principal value of largest size. A coupling is the size of eQVzz/h, for the isotope's tabulated quadrupole moment Q (Stone, IAEA, INDC(NDS)-0833, 2021)."], "caution": "Some of these results are doubtful; see the notes after them.", "structure": {"cell": {"a": 4.4, "c": 4.6}, "sites": [["Ca", "1a", 0, 0, 0], ["Sc", "2e", 0, 0.5, 0.5], ["Ga", "1c", 0.5, 0.5, 0], ["O", "1b", 0, 0, 0.5]], "relaxed_in": "r²SCAN", "starting_structure": "a calculated one from the Alexandria database"}, "values": {"sites": {"Ca": {"Vzz_1e21_V_per_m2": -1.55, "asymmetry": 0.0, "isotope": "43Ca", "quadrupole_coupling_size_MHz": 1.53, "highest_NQR_line_MHz": 0.328}, "Sc": {"Vzz_1e21_V_per_m2": -3.36, "asymmetry": 0.85, "isotope": "45Sc", "quadrupole_coupling_size_MHz": 17.9, "highest_NQR_line_MHz": 3.54}, "Ga": {"Vzz_1e21_V_per_m2": 1.84, "asymmetry": 0.0, "Vzz_axis": "along c", "isotope": "69Ga", "quadrupole_coupling_size_MHz": 7.61, "highest_NQR_line_MHz": 3.8}, "O": {"Vzz_1e21_V_per_m2": -1.7, "asymmetry": 0.0, "isotope": "17O", "quadrupole_coupling_size_MHz": 1.05, "highest_NQR_line_MHz": 0.315}}}, "ground_state": {"method": "r²SCAN", "program": "dft", "energy_above_hull_meV_per_atom": 80, "magnetic_order": "none"}, "notes_on_the_results": {"notes": ["By Löwdin's projections, Ga's p orbital along the axis of Vzz holds 0.97 electrons, and the two across it 0.98 each on average. These counts move charge from anions to cations, so they compare only between sites with like neighbours, and to about 0.03 electron. In our tests an imbalance of under 0.2 electron followed the gradient poorly.", "At Ca, Sc and O, a coarser mesh of k-points may change the gradient by up to a quarter, or by 0.04 × 10²¹ V/m² where it is small.", "Where the asymmetry is near 1, Vzz's sign and axis say little."]}, "run_times": {"this_property": ["r²SCAN single point with electric field gradients, 2 runs (5 atoms): 13 s (2,000 k-points) and 21 s (4,394 k-points) on 4 vCPUs (AMD EPYC).", "r²SCAN single point (5 atoms, 972 k-points): 11 s on 4 vCPUs (AMD EPYC).", "Together these used 3.0 vCPU-minutes."]}}